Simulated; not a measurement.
{"material": "a (100) superlattice of rutile TiO₂ and SiO₂, with 2 and 2 planes of cations in turn, stress-free", "wanted": "its permittivity, soft modes and gap, as a capacitor's dielectric", "series": ["a (100) superlattice of rutile TiO₂ and another oxide, with 2 and 2 planes of cations in turn, stress-free: that oxide changes", "a (hkl) superlattice of rutile TiO₂ and SiO₂, with 2 and 2 planes of cations in turn, stress-free: the layers' plane changes", "a (100) superlattice of rutile TiO₂ and SiO₂, stress-free: the number of planes of each changes"], "method": "Plane-wave PAW DFT in VASP 6.6.1 (a patched build, r10), at 0 K and without spin, in a neutral periodic cell, Ti₄Si₄O₁₆. It has a cutoff of 600 eV, mostly the GW potentials, a correction for Pulay stress, and 12 k-points, moved a quarter of a step off Γ. The learned potential PET-MAD searched for distortions from 34 shaken starts, and PBEsol relaxed its lowest minimum. Each functional relaxed the atoms and the lattice itself, and went on downhill wherever a vibration at Γ was unstable, alone or with a strain, whose stiffness was taken from the learned potential. So only distortions with this cell's period were tried. Force constants are by central differences: along all 69 directions in PBEsol, and along the soft and polar ones (7 in r²SCAN+rVV10 and 7 in the LDA) in the others, with PBEsol's between the rest. Optical permittivities and Born charges are by perturbation theory, which VASP doesn't have for meta-GGAs. So each permittivity that is labelled r²SCAN+rVV10 has that functional's structure and forces, but PBEsol's optical part and Born charges on that structure. For fields of 1 MV/cm, the atoms are relaxed at fixed strain under the field's forces on their zero-field Born charges, with the symmetry that the field leaves. Gaps are on a finer mesh through Γ. A hybrid's is for the r²SCAN+rVV10 structure, as PBEsol's gap there plus the hybrid's change from it on a coarse mesh. The dielectric-dependent hybrid is PBE0 with its share of exact exchange set to 1 over PBEsol's mean optical permittivity there.", "definitions": "Permittivities are relative and at fixed strain, for one domain with classical ions at 0 K, and have no part from moving walls, hopping defects or carriers. a, b and c are the conventional axes of the ideal rutile structure, as this cell deforms them. Where it shears them, values along a, b and c are along the three perpendicular directions that lie nearest to them. A mean is a third of the trace. A numerical range is for every force constant being 0.1 eV/Å² stiffer or softer, and a permittivity is given as over a value where a direction that carries a dipole is too flat to resolve. The permittivity between two fields is the change in electric displacement over the change in field, each applied to the relaxed cell. An axis's soft mode is the lowest transverse vibration that gives at least a tenth of the ions' permittivity along it, or else the one that gives most. Where several give about a tenth, a slight change in the forces can change which that is. A negative frequency is an imaginary one. A polar distortion is one that allows a polarisation which the ions on their ideal sites wouldn't, and may be only a dopant's off-centring. Shifts are from the nearest ideal sites, less the anions' mean shift. Their polarisation has no part from the electrons, and includes that of the atoms that move around a dopant or vacancy, which isn't ferroelectricity. Space groups hold within 0.012 Å, and coordinations are Hoppe's effective ones. A cell's framework is the bonds of the cations on Ti's sites, up to 1.3 times each one's mean length. The cell counts as its phase while it keeps most of the ideal framework's bonds, gains few others, and keeps roughly its shape, so it may be tilted, distorted, or rebuilt around a dopant.", "known_errors": ["Against measurements, where the first method is judged by marks that were set beforehand. In these checks alone, a cell with any polar distortion counts as having a 1/ε of 0, since none of the measured crystals is ferroelectric.", "1/ε of rutile, anatase, SnO₂ and GeO₂ at room temperature, in r²SCAN+rVV10, PBEsol and the LDA: 7 values are off by a mean 27%, 31% and 21%, or with signs −23%, −31% and −19% (mark 20%). That misses.", "1/ε of rutile, titanates and BaZrO₃ under 50 K, in r²SCAN+rVV10, PBEsol and the LDA: 6 values are off by a mean 32%, 49% and 31%, or with signs −27%, −49% and −2.7% (mark 20%). That misses.", "1/ε between undoped oxides or their axes, in r²SCAN+rVV10, PBEsol and the LDA: 20 changes are off by 23%, 24% and 26% of their mean size (mark 50%); the sign is right in 20, 20 and 20 of 20 (mark 80%). That passes. Scored again afterwards, with each polar cell's own permittivity: 20 changes are off by 24%, 26% and 26% of their mean size; the sign is right in 20, 19 and 20 of 20.", "SrTiO₃'s permittivity between ±1 MV/cm at room temperature, from a fit that is probably extrapolated, and which of two directions in rutile a field lowers more, in r²SCAN+rVV10, PBEsol and the LDA: 1 value is off by 39%, 54% and 17%, or with signs 39%, 54% and 17% (mark 30%); the sign is right in 1, 1 and 1 of 1 (mark 100%). That misses.", "Undoped oxides' soft modes at room temperature, in r²SCAN+rVV10, PBEsol and the LDA: 11 values are off by a mean 17%, 27% and 15%, or with signs −14%, −27% and −9% (mark 15%). That misses.", "Undoped oxides' lattice constants at room temperature, in r²SCAN+rVV10, PBEsol and the LDA: 12 values are off by a mean 0.2%, 0.3% and 1.2%, or with signs −0.2%, −0.3% and −1.2% (mark 0.5%). That passes.", "Undoped oxides' optical permittivity, which for the first method is PBEsol's on its structure, in r²SCAN+rVV10, PBEsol and the LDA: 7 values are off by a mean 15%, 16% and 15%, or with signs 15%, 16% and 15% (mark 10%). That misses.", "Undoped oxides' gaps, mostly optical ones, in HSE06, the dielectric-dependent hybrid, r²SCAN+rVV10, PBEsol and the LDA: 18 values are off by a mean 8%, 6%, 29%, 42% and 40%, or with signs −2.6%, 3.0%, −29%, −42% and −40% (mark 10%); 11 changes are off by 38%, 20%, 38%, 48% and 43% of their mean size (mark 50%); the sign is right in 10, 11, 10, 9 and 10 of 11 (mark 80%). That passes.", "No superlattice has a check against measurements.", "Undoped rutile TiO₂ is much too soft here. Its permittivity in r²SCAN+rVV10 is about 270 along a and 440 along c, against a measured 90 and 167 at room temperature, and 115 and 251 at 4 K (Samara and Peercy). So it probably turns polar too readily with strain or dopants. In PBEsol even the stress-free crystal distorts, by its vibration at (½, ½, ¼), which the real one doesn't.", "A ferroelectric cell's permittivity is that of one frozen domain. So a dopant or strain that makes it more polar can lower it here, and yet raise it at room temperature, by bringing the Curie point nearer. No such permittivity has a check against measurements.", "A finer k-mesh moved a soft mode's force constant by up to 0.1 eV/Å² in rutile, anatase and SrTiO₃, which is about 3% of a permittivity of 100, and 30% of one of 1,000. Equivalent axes can differ by as much. Four cases were repeated whole on finer meshes, which moved their gaps by under 1%.", "In the first 63 repeats in Quantum ESPRESSO, with other potentials, PBEsol's 1/ε differed by a median 3%. Soft crystals differed more: KTaO₃'s permittivity was about 330 here and 2,500 there, and BaO's 109 and 75.", "The learned potential slightly favours polar forms. Of the first 135 cells that were searched again from another seed, two ended lower, by 1 and 4 meV per formula unit. "], "static_permittivity_normal_to_the_layers": {"r²SCAN+rVV10": 21.7, "PBEsol": 22.3, "LDA": 21.0}, "static_permittivity_along_a_b_c": {"r²SCAN+rVV10": [21.7, 23.5, 69.3], "PBEsol": [22.3, 24.6, 90.8], "LDA": [21.0, 23.3, 73.3]}, "mean_static_permittivity": {"r²SCAN+rVV10": 38.2, "PBEsol": 45.9, "LDA": 39.2}, "optical_permittivity_along_a_b_c": {"PBEsol on the r²SCAN+rVV10 structure": [5.06, 5.13, 6.56], "PBEsol": [5.04, 5.11, 6.56], "LDA": [5.04, 5.14, 6.55]}, "normal to the layers": {"static_permittivity's_numerical_range": {"r²SCAN+rVV10": [21.5, 21.8], "PBEsol": [22.2, 22.5], "LDA": [20.9, 21.2]}, "permittivity_between_fields_of_±1_MV_per_cm": {"r²SCAN+rVV10": 21.7, "PBEsol": 22.3, "LDA": 21.0}, "polarisation_gained_in_each_field_uC_per_cm2": {"r²SCAN+rVV10": [1.83, 1.83], "PBEsol": [1.89, 1.89], "LDA": [1.77, 1.77]}, "energy_stored_in_each_field_J_per_cm3": {"r²SCAN+rVV10": [0.91, 0.91], "PBEsol": [0.95, 0.95], "LDA": [0.89, 0.89]}}, "soft_mode_along_a_b_c_per_cm": {"r²SCAN+rVV10": [300, 271, 152], "PBEsol": [290, 258, 135], "LDA": [302, 274, 150]}, "its_share_of_the_ions'_permittivity": {"r²SCAN+rVV10": [0.55, 0.49, 0.62], "PBEsol": [0.54, 0.46, 0.71], "LDA": [0.52, 0.48, 0.63]}, "the_cell's_lowest_and_highest_optical_vibration_per_cm": {"PBEsol": [123, 883]}, "gap_eV": {"r²SCAN+rVV10": 2.04, "PBEsol": 1.66, "LDA": 1.63, "HSE06": 3.27, "dielectric-dependent hybrid": 3.34}, "dielectric-dependent_hybrid's_share_of_exact_exchange": 0.179, "space_group": {"r²SCAN+rVV10": "Pmn2_1, whose arrangement is itself polar", "PBEsol": "Pmn2_1, whose arrangement is itself polar", "LDA": "Pmn2_1, whose arrangement is itself polar"}, "a_b_c_A": {"r²SCAN+rVV10": [4.432, 4.357, 2.806], "PBEsol": [4.445, 4.375, 2.805], "LDA": [4.41, 4.338, 2.789]}, "angles_deg": {"r²SCAN+rVV10": [90.0, 90.0, 90.0], "PBEsol": [90.0, 90.0, 90.0], "LDA": [90.0, 90.0, 90.0]}, "volume_per_formula_unit_A3": {"r²SCAN+rVV10": 27.09, "PBEsol": 27.28, "LDA": 26.67}, "mean_polar_shift_of_Ti_along_a_b_c_A": {"r²SCAN+rVV10": [0.0, -0.034, 0.0], "PBEsol": [0.0, -0.039, 0.0], "LDA": [0.0, -0.034, 0.0]}, "polarisation_of_the_ions'_shifts_by_formal_charges_uC_per_cm2": {"r²SCAN+rVV10": 5.7, "PBEsol": 6.5, "LDA": 5.5}, "what_explains_them_in_r²SCAN+rVV10": {"by_element": {"Ti": {"mean_bond_A": 1.927, "shortest_bond_A": 1.877, "coordination": 5.8, "largest_shift_A": 0.13, "mean_PBEsol_born_charge_along_a_b_c_e": [4.33, 4.78, 7.62]}, "Si": {"mean_bond_A": 1.804, "shortest_bond_A": 1.775, "coordination": 6.0, "largest_shift_A": 0.1, "mean_PBEsol_born_charge_along_a_b_c_e": [5.06, 4.46, 4.18]}, "O": {"largest_shift_A": 0.19, "mean_PBEsol_born_charge_along_a_b_c_e": [-2.35, -2.31, -2.95]}}, "framework's_bonds": {"ideal": 48, "lost": 0, "new": 0}, "valence_edge": {"over_the_mean_potential_at_the_oxygen_cores_eV": 123.21, "elements'_shares": {"O": 0.99}}, "conduction_edge": {"over_the_mean_potential_at_the_oxygen_cores_eV": 125.25, "elements'_shares": {"Ti": 0.87, "O": 0.11}}}, "changes": {"from": "rutile TiO₂, stress-free", "1000 over the mean static permittivity": {"r²SCAN+rVV10": 23.1, "PBEsol": 19.7, "LDA": 21.4, "methods_agree_on_the_sign": "yes"}, "the gap, in eV": {"r²SCAN+rVV10": -0.17, "PBEsol": -0.21, "LDA": -0.21, "HSE06": -0.13, "dielectric-dependent hybrid": 0.34, "methods_agree_on_the_sign": "no"}}, "second_code": {"method": "PBEsol in Quantum ESPRESSO 7.5, with PseudoDojo's norm-conserving potentials at 100 Ry, on VASP's PBEsol structure and k-points. It has its own optical permittivity, Born charges and forces, with the ions free only along VASP's responses to fields. A negative inverse means that this structure is unstable there.", "1000_over_each_principal_static_permittivity": {"VASP": [11.0, 40.7, 44.8], "Quantum ESPRESSO": [11.7, 41.3, 45.3]}, "mean_optical_permittivity": {"VASP": 5.57, "Quantum ESPRESSO": 5.5}, "its_pressure_less_VASP's_GPa": -1.1}, "r²SCAN+rVV10_structure": {"cell_A": [[0.0, 4.357, 0.0], [0.0, 0.0, 5.612], [8.864, 0.0, 0.0]], "fractional_positions": {"Ti": "0.9940 0.0000 0.9862; 0.4940 0.2500 0.2638; 0.9940 0.5000 0.9862; 0.4940 0.7500 0.2638", "Si": "0.9986 0.0000 0.5116; 0.4986 0.2500 0.7384; 0.9986 0.5000 0.5116; 0.4986 0.7500 0.7384", "O": "0.2989 0.0000 0.1608; 0.7202 0.0000 0.3655; 0.7989 0.2500 0.0892; 0.1831 0.2500 0.4215; 0.2989 0.5000 0.1608; 0.7202 0.5000 0.3655; 0.7989 0.7500 0.0892; 0.1831 0.7500 0.4215; 0.3051 0.0000 0.6470; 0.6831 0.0000 0.8285; 0.8051 0.2500 0.6030; 0.2202 0.2500 0.8845; 0.3051 0.5000 0.6470; 0.6831 0.5000 0.8285; 0.8051 0.7500 0.6030; 0.2202 0.7500 0.8845"}}, "run_times": ["a search with the learned potential PET-MAD (24 atoms): 82 s on 16 vCPUs (AMD EPYC).", "PBEsol permittivity and Born charges by perturbation theory in Quantum ESPRESSO (24 atoms): 1,180 s on 16 vCPUs (AMD EPYC).", "PBEsol forces on displaced atoms in Quantum ESPRESSO, 3 runs (24 atoms): 244 to 283 s each on 16 vCPUs (AMD EPYC)."]}